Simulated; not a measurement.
{"film": "Mo", "face": "Mo(110)", "precursor": "MoBr4", "co_reactants": ["NH3", "H2"], "about": "A calculated cycle of thermal atomic layer deposition (ALD), in growth on one face of the film itself, so it says nothing of nucleation on another material. Its values are calculated, and use a measurement only where they say so. The precursor and the process may never have been tried, and volatility wasn't calculated. * marks an adsorbed species, (g) a gas and (s) a solid. Formulas show which atoms are joined, and no multiple bonds.", "caveat": "In rev-vdW-DF2's tests of this slab with Cl, CO and an adatom, a finer k-mesh than the energies' moved an energy of adsorption by up to 0.03 eV (1.5%), a wider cell (where the site was the same) by 0.02 eV (0.8%), and more held layers by 0.02 eV (0.9%), where the percentages are of those energies' mean size.", "series": ["Thermal ALD on Mo(110) with NH3 and then H2, in which the metal's precursor changes", "Thermal ALD on Mo(110) from MoBr4, in which the co-reactant changes", "Thermal ALD from MoBr4 and NH3 and then H2, in which the film or its face changes"], "conditions": "MoBr4 at 10 Pa for 2 s, then NH3 at 100 Pa for 10 s, then H2 at 100 Pa for 10 s, each followed by 5 s in vacuum.", "method": {"slab": "The slab was cut from the crystal at rev-vdW-DF2's lattice (a = 3.149 Å), and is 6.7 Å thick, with its lowest 50% of atoms held.", "dft": "Plane-wave PAW DFT in our DFT code. Each adsorbed fragment and each step was calculated alone on a slab about 11 to 14 Å wide. Learned potentials proposed poses and paths, and rev-vdW-DF2 gave the structures and the adsorbates' harmonic vibrations. r²SCAN+rVV10, optB88-vdW and RPBE are single points on those. optB88-vdW is close kin to rev-vdW-DF2, so their agreement shows little. RPBE has no dispersion, and can leave a molecule unbound on those structures, which acts as a false barrier to its landing, so its kinetics means little for bulky precursors.", "network": "The steps were listed by rule: the loss of each ligand, the scissions of small fragments, chosen transfers of H and of ligands, and the ways to volatile products. A step outside that list may be faster. A metal complex or silane that any of our cycles doses is taken only in the pose in which it lands, even where a step makes it on the face. Some have a form that is lower by 0.2 to about 2 eV, so such a step can be far too slow.", "rates": "Harmonic transition-state theory, on the adsorbates' own modes less a saddle's lowest, with those under 50 cm⁻¹ raised to that, and ideal gases with their full entropy. There's no tunnelling, and equivalent paths count once. Diffusion and a molecule's landing in its adsorbed state are assumed to have no barrier. An atom joins or leaves a solid, with no barrier, as a bare adatom. On a flat face a lone one usually lies well above the solid, so the last ligand may leave more easily at a real step or island. A metal atom can also do so with one of the face's O, as at a kink, and in a further run with one halogen. Either can give etching, which may or may not be real. Where DFT's layers of a compound film's own elements, or of Al or Zn, gather into islands, atoms also pass straight between those and the solids, which can speed etching as well as growth, though a step's values are a lone adatom's. Other atoms first have to leave theirs.", "simulation": "Our own mean-field rate equations, with 15 sites a nm² and nothing fitted to measurements, ran from the clean face for up to 100 cycles. Residues can go on building up for thousands, so even a growth that isn't marked as still changing may later fall, or stop. By-products never return, one with a metal, Si or B but no C or H leaves no faster than its vapour pressure in that functional allows (where it isn't also a reactant, and the calculated solids and 100 Pa of O2 can make it up; RPBE's is often many powers of ten above the others', and can give false etching), and the face keeps its structure. In a cycle, residues stay on top and block the face, and a solid that their chemical potentials favour is only noted. The precursor was also run by itself, on the steps that all its cycles on this face share, and once more with its metal's carbides, nitrides, oxides and phosphides free to grow and one atomic layer of the film within reach. Any carbon of its own can also become graphite, with no barrier, in a third such run, and in no other. In those three its own O, and its N except on a nitride, are crowded as its other fragments are. No other solid has a surface of its own, so the model can miss the growth of an oxide that ends a real window. The cycles ended sooner only where they repeated exactly, or were very slow to integrate. Any others are marked as still changing if their deposit varied by over 5% plus 0.005 atoms a nm² in the last 30, unless they swing. A swing's mean can depend on the time steps. Bare foreign adatoms that are under 1e-20 a site name no solid, unless the face also holds islands of them, or bare carbon chains.", "crowding": "A fragment's binding weakens as in DFT's layers of it, or of one with the same two or more atoms other than H, and steeply beyond the densest, which a small cell can make too sharp for a large ligand. Any other, and NH3, is raised by the layer's spreading pressure times its van der Waals footprint, and if it's volatile by at most its binding. Any attraction in DFT's layers is left out, unless single atoms gather into islands. A gas with a calculated vapour pressure counts as volatile above 1e-4 Pa, a sharp switch that can itself start or stop the growth. Only this cycle's own layers lend their curves, so another cycle on this face may crowd the same fragment differently. A molecule that may lie on top of the layer takes almost no room, so one that evaporates slowly can pile up past a layer. A metal complex's saddle is raised as its reactants are, and any other by the mean of its two sides. There are no hydrogen bonds between unlike species, so NH3 and H2O are hindered too much. In 5678 of our rev-vdW-DF2 calculations of a fragment or a saddle in a layer of another, made after this rule was chosen, the mean rise was 0.52 eV, and 0.80 eV by this rule, whose mean error was 0.50 eV (77% of the rises' mean size). 40% of those layers were of O, CO, Cl or F, and 75% on pure metals. A full layer can jam, since a step's products need their whole size in it, which can give a false lack of growth. Growth can be very sensitive to those sizes: making one residue 7% smaller cut one cycle's a hundredfold, and giving fragments that differ only in H their own sizes, in place of one, moved some onsets by over 200 K, in several functionals alike. The model also assumes that H crowds only H, that bare metal atoms crowd only each other, that a co-reactant's own O, N, halogen, Si, B, Al or Zn species crowd only each other (but for O beside a halide or oxide precursor), and that all the rest crowd each other. In DFT's layers those groups do crowd each other. The assumption stands in for a real layer's defects and for reactions on top of it, so the groups' amounts can add up to more than a real face holds. One further run has a single group."}, "checks_against_measurements": ["This model missed our pass mark against published processes (70% of each outcome right, and temperatures within 50 K, better than guessing their median and 75% in order). So did an earlier version, whose cases guided its changes. It ran at its own doses, on flat faces, and is fitted to no case, but wasn't built blind to any. Growth counted, self-limited or not, at any temperature that the paper tried, unless one foreign solid stayed favoured. The figures are rev-vdW-DF2's. Its new cases are too few for a pass. Of 6 processes that grew the metal, it grew it in 3, but all of those are just old cases with one more dose. In 6 that grew an oxide or a nitride, it grew no metal, but nothing else either. For 7 precursors, its temperatures of decomposition were a mean 219 K from the published ones (42% of the absolute temperature; +162 K with its sign), or 120 K (23%; +40 K) if their carbon can become graphite, against 85 K for guessing their median. Many of the published ones are only upper bounds, and one is disputed. On the old cases, which are no test of the changes, it grew the metal in 19 of the 24 that did (RPBE in 4, and rev-vdW-DF2 in 2 if every adsorbate crowds every other), and wrongly in 3 of the 11 that didn't. It was off by 78 K (16%; +58 K) in 18 lowest reported temperatures of growth, against 47 K for guessing, and by 267 K (50%; +255 K) in 8 of decomposition, or 126 K (24%; +37 K) with graphite, against 86 K. Temperatures outside 50 to 650 °C count as those ends, and without graphite 9 of the 15 precursors didn't decompose below 650 °C. Most of the processes that grew the metal burn the ligands of Ru, Rh or Ir, and none confirms the model's growth from a chloride, or of a silicide or an aluminide.", "Against the tabulated enthalpies of 26 whole reactions of 12 precursors (halides, carbonyls and RuO₄), for each molecule of precursor, the mean absolute error was 1.57 eV (47% of the mean size) in rev-vdW-DF2, 1.59 (47%) in r²SCAN+rVV10, 1.94 (57%) in optB88-vdW and 1.76 (52%) in RPBE. Every one was too far uphill in every method, so the methods' spread doesn't show this error. VASP repeated three of them in all but RPBE, and was a further 0.05 to 0.36 eV uphill (2% to 13% of the error). In rev-vdW-DF2, 93 differences between them of over 0.3 eV (5.1 on average) were 15% off, and 95% had the right sign. So rev-vdW-DF2 missed our pass mark (0.5 eV and 15%). For 3 that burn two precursors' ligands, the mean absolute error was 5.53 eV (8.9% of the mean size) in rev-vdW-DF2, 4.46 (7.1%) in r²SCAN+rVV10, 5.67 (9.1%) in optB88-vdW and 4.88 (7.8%) in RPBE. So rev-vdW-DF2 missed our pass mark (the same).", "Against 15 barriers of small molecules on Ru, Rh, Ir and NiAl, derived from measurements (three are those of functionals that match molecular beams, one of them RPBE), the mean absolute error was 0.41 eV (46% of the mean size) in rev-vdW-DF2, 0.50 (55%) in r²SCAN+rVV10, 0.35 (39%) in optB88-vdW and 0.16 (18%) in RPBE. On average rev-vdW-DF2 put the 7 from the gas 0.56 eV (77%) too low, the 5 splittings on the surface 0.29 eV (31%) too low and the 3 recombinations 0.28 eV (22%) too high. In rev-vdW-DF2, 29 differences between them of over 0.2 eV (0.87 on average) were 58% off, and 86% had the right sign. So rev-vdW-DF2 missed our pass mark (0.2 eV and 25%, with differences under 50% off and 85% right in sign). RPBE met it. Trends between faces are barely tested. No measured case had a halogen, a precursor or a large ligand, or was on Mo or a silicide.", "Against 9 binding energies of H, O and small molecules on Ru, Rh and Ir, derived from measurements, the mean absolute error was 0.33 eV (29% of the mean size) in rev-vdW-DF2, 0.49 (43%) in r²SCAN+rVV10, 0.33 (29%) in optB88-vdW and 0.29 (25%) in RPBE. In rev-vdW-DF2, all of them were too strong. RPBE's error is mostly that of NH₃ and two alkanes, which it binds too weakly or not at all. In rev-vdW-DF2, 7 differences between them of over 0.2 eV (0.61 on average) were 25% off, and 100% had the right sign. So rev-vdW-DF2 missed our pass mark (0.2 eV and 25%, with differences under 50% off and 85% right in sign). Trends between faces are barely tested. No measured case had a halogen, a precursor or a large ligand, or was on Mo or a compound."], "this_network": {"fragments": 20, "steps": {"with a saddle": 21, "with no saddle on their lowest proposed path": 2, "with an estimated top": 3, "dropped, since a fragment of theirs falls apart by itself": 3, "left out for want of a value": 1}, "layers": 6, "left_out": ["NH3* + Br* → NH2* + HBr*"]}, "how_steps_are_given": "Each functional's list is the reaction energy and the barrier (electronic, in eV), and log10 of the rate constant per second at 200, 300 and 400 °C. All are for the bare face, and count from reactants that lie apart, so crowding changes them. A rate is the constant times each reactant's coverage, and a landing's is for one site at its dose's pressure. The bonds and the prefactor are rev-vdW-DF2's, and the prefactor goes with the electronic barrier at 300 °C. The lists of fastest steps rank only scissions, chosen transfers and desorption, and not additions or most other reverse steps, which may be faster.", "cycle": {"simulation": "rev-vdW-DF2's at 400 °C", "outcome": "no growth of Mo, with solid MoN favoured", "route": "A closed route for one unit of film, which doesn't run at any useful rate. It's pieced together from the commonest steps in any of that simulation's cycles, with a preference for taking up a co-reactant and for ordinary by-products. On balance this route takes up no NH3.", "net": {"reaction": "MoBr4(g) + 2 H2(g) → Mo(s) + 4 HBr(g)", "electronic energy, and free energy at 200, 300 and 400 °C with each gas at 1 bar, in eV": {"rev-vdW-DF2": [0.82, 0.17, 0.04, -0.08], "r²SCAN+rVV10": [1.23, 0.58, 0.45, 0.33], "optB88-vdW": [1.17, 0.52, 0.39, 0.27], "RPBE": [1.04, 0.39, 0.26, 0.14]}, "agreement": "The functionals agree on the sign at 300 °C, where they differ by up to 0.41 eV, or 144% of its mean size.", "by_other_methods": {"about": "Enthalpy at 298 K, partly from measurement. The gases and the solid's free atoms are in each method, in Gaussians, with rev-vdW-DF2's vibrations. The atoms condense by their elements' measured enthalpies of sublimation (CRC Handbook, 2000), and a compound forms from its elements in rev-vdW-DF2. It has no spin–orbit coupling, whose lowering of a heavy atom would put deposition further downhill. No rate or simulation uses it. Against the tabulated enthalpies of 12 reductions of gaseous halides and oxides by H₂, the mean absolute error was 0.46 eV (20% of the mean size) in ωB97M-V, 0.55 (23%) in ωB97M(2) and 0.35 (15%) in CCSD(T). So ωB97M-V missed our pass mark (0.5 eV and 15%). On the 26 reactions by which the slabs' methods were checked, the mean absolute error was 0.72 eV (21% of the mean size) in ωB97M-V, 0.85 (25%) in ωB97M(2) and 0.32 (9.4%) in CCSD(T). On the 3 that burn ligands, the mean absolute error was 1.68 eV (2.7% of the mean size) in ωB97M-V, 1.68 (2.7%) in ωB97M(2) and 0.32 (2.1%) in CCSD(T) (on the 1 that gave a value). No scored case had Rh or Ir.", "enthalpy_at_25_°C_eV": {"CCSD(T)": -0.17, "ωB97M-V": -0.33, "ωB97M(2)": 0.14}}}, "doses": [{"dose": "MoBr4", "sum": "MoBr4(g) → Mo(s) + 4 Br*", "steps": [{"step": "MoBr4(g) → MoBr4*", "rev-vdW-DF2": [-6.38, 0.0, 3.6, 3.6, 3.5], "r²SCAN+rVV10": [-6.63, 0.0, 3.6, 3.6, 3.5], "optB88-vdW": [-6.23, 0.0, 3.6, 3.6, 3.5], "RPBE": [-4.08, 0.0, 3.6, 3.6, 3.5]}, {"step": "MoBr4* → MoBr2* + 2 Br*, with no saddle by assumption", "note": "Many starts of MoBr4* fell apart as they relaxed on the learned potential PET-MAD, so the simulation lets it split and rejoin with no saddle, beside any path that has one. DFT didn't test that.", "reaction_energy_eV": {"rev-vdW-DF2": -0.76, "r²SCAN+rVV10": -0.69, "optB88-vdW": -0.8, "RPBE": -1.07}}, {"step": "MoBr2* → MoBr* + Br*", "rev-vdW-DF2": [-0.09, 0.23, 10.0, 10.5, 10.8], "r²SCAN+rVV10": [-0.15, 0.16, 10.8, 11.1, 11.3], "optB88-vdW": [-0.06, 0.29, 9.4, 9.9, 10.3], "RPBE": [-0.02, 0.43, 7.9, 8.7, 9.3], "bonds_at_the_saddle": "Mo–Br 3.33 Å", "log10_prefactor": 12.5}, {"step": "MoBr* → Mo* + Br*", "note": "Its lowest proposed path had no saddle. Any further barrier is the height of a pose on that path over the lowest one.", "rev-vdW-DF2": [-0.31, 0.0, 13.0, 13.1, 13.1], "r²SCAN+rVV10": [-0.32, 0.0, 13.0, 13.1, 13.1], "optB88-vdW": [-0.29, 0.0, 13.0, 13.1, 13.1], "RPBE": [-0.22, 0.0, 12.9, 12.8, 12.7], "log10_prefactor": 13.1}, {"step": "Mo* → Mo(s)", "reaction_energy_eV": {"rev-vdW-DF2": -1.12, "r²SCAN+rVV10": -1.18, "optB88-vdW": -1.03, "RPBE": -0.99}}]}, {"dose": "H2", "sum": "2 H2(g) + 4 Br* → 4 HBr(g)", "steps": [{"step": "H2(g) → H2*", "times": "2", "rev-vdW-DF2": [-0.4, 0.0, 5.8, 5.7, 5.7], "r²SCAN+rVV10": [-0.49, 0.0, 5.8, 5.7, 5.7], "optB88-vdW": [-0.35, 0.0, 5.8, 5.7, 5.7], "RPBE": [-0.21, 0.0, 5.8, 5.7, 5.7]}, {"step": "H2* → 2 H*, with no saddle by assumption", "times": "2", "note": "Many starts of H2* fell apart as they relaxed on the learned potential PET-MAD, so the simulation lets it split and rejoin with no saddle, beside any path that has one. DFT didn't test that.", "reaction_energy_eV": {"rev-vdW-DF2": -1.01, "r²SCAN+rVV10": -1.13, "optB88-vdW": -0.99, "RPBE": -0.95}}, {"step": "Br* + H* → HBr*", "times": "4", "rev-vdW-DF2": [2.56, 2.64, -13.7, -8.8, -5.3], "r²SCAN+rVV10": [2.78, 2.86, -16.1, -10.8, -7.0], "optB88-vdW": [2.56, 2.62, -13.5, -8.6, -5.2], "RPBE": [2.48, 2.48, -12.5, -7.8, -4.5], "bonds_at_the_saddle": "Br–H 1.47 Å", "log10_prefactor": 14.4}, {"step": "HBr* → HBr(g)", "times": "4", "rev-vdW-DF2": [0.52, 0.52, 9.7, 10.5, 11.1], "r²SCAN+rVV10": [0.58, 0.58, 9.0, 9.9, 10.6], "optB88-vdW": [0.5, 0.5, 9.8, 10.6, 11.2], "RPBE": [-0.05, 0.0, 13.0, 13.1, 13.1], "log10_prefactor": 15.1}]}]}, "competing_reactions": {"fastest_steps_of_each_reactant_and_ligand": {"MoBr4*": [{"step": "MoBr4* → MoBr2* + 2 Br*, with no saddle by assumption", "values": "as above"}, {"step": "MoBr4* → MoBr* + 3 Br*", "note": "Its top isn't a converged saddle, but is held where a learned potential's was. In DFT further bonds parted beyond its top. No minimum was found for MoBr3*, whose pieces stand for it.", "rev-vdW-DF2": [-0.85, 0.0, 12.1, 12.1, 12.1], "r²SCAN+rVV10": [-0.84, 0.0, 12.2, 12.1, 12.1], "optB88-vdW": [-0.86, 0.0, 12.1, 12.1, 12.1], "RPBE": [-1.09, 0.0, 12.1, 12.1, 12.1], "log10_prefactor": 12.1}, {"step": "MoBr4* → MoBr4(g)", "rev-vdW-DF2": [6.38, 6.38, -49.0, -37.4, -29.2], "r²SCAN+rVV10": [6.63, 6.63, -51.6, -39.5, -31.0], "optB88-vdW": [6.23, 6.23, -47.4, -36.1, -28.1], "RPBE": [4.08, 4.08, -24.5, -17.1, -12.0], "log10_prefactor": 18.7}], "NH3*": [{"step": "NH3* + N* → NH2* + NH*", "rev-vdW-DF2": [-0.63, 0.58, 7.3, 8.1, 8.7], "r²SCAN+rVV10": [-0.65, 0.62, 7.0, 7.8, 8.4], "optB88-vdW": [-0.62, 0.6, 7.1, 7.9, 8.5], "RPBE": [-0.45, 0.7, 6.1, 7.1, 7.8], "bonds_at_the_saddle": "N–H 1.22 Å, N–H 1.45 Å", "log10_prefactor": 13.2}, {"step": "NH3* → NH2* + H*", "rev-vdW-DF2": [-0.83, 0.76, 5.8, 6.9, 7.7], "r²SCAN+rVV10": [-0.9, 0.78, 5.7, 6.8, 7.6], "optB88-vdW": [-0.82, 0.82, 5.2, 6.4, 7.3], "RPBE": [-0.65, 0.92, 4.1, 5.5, 6.5], "bonds_at_the_saddle": "N–H 1.33 Å", "log10_prefactor": 13.6}, {"step": "NH3* → NH3(g)", "rev-vdW-DF2": [1.12, 1.12, 4.3, 6.2, 7.5], "r²SCAN+rVV10": [1.21, 1.21, 3.3, 5.4, 6.8], "optB88-vdW": [1.12, 1.12, 4.3, 6.2, 7.4], "RPBE": [0.67, 0.67, 9.1, 10.2, 10.8], "log10_prefactor": 16.0}], "H2*": [{"step": "H2* → 2 H*", "rev-vdW-DF2": [-1.01, 0.07, 12.9, 12.9, 13.0], "r²SCAN+rVV10": [-1.13, 0.05, 13.0, 13.1, 13.1], "optB88-vdW": [-0.99, 0.09, 12.7, 12.8, 12.8], "RPBE": [-0.95, 0.07, 12.9, 12.9, 12.9], "bonds_at_the_saddle": "H–H 1.02 Å", "log10_prefactor": 13.5}, {"step": "H2* → H2(g)", "rev-vdW-DF2": [0.4, 0.4, 10.5, 11.1, 11.6], "r²SCAN+rVV10": [0.49, 0.49, 9.5, 10.3, 10.9], "optB88-vdW": [0.35, 0.35, 11.0, 11.6, 11.9], "RPBE": [0.21, 0.21, 12.6, 12.8, 13.0], "log10_prefactor": 14.7}]}, "the_precursor_alone": {"about": "One dose and purge of the precursor on the clean face at 400 °C, in rev-vdW-DF2's simulation.", "gases_given_off_less_taken_up_per_nm2": {"MoBr4(g)": -1.8, "Br2(g)": 0.088}, "left_on_each_nm2": {"Br*": 7.2}, "one_of_its_routes": "MoBr4(g) → Mo(s) + 4 Br*", "steps": [{"step": "MoBr4(g) → MoBr4*", "values": "as above"}, {"step": "MoBr4* → MoBr2* + 2 Br*, with no saddle by assumption", "values": "as above"}, {"step": "MoBr2* → MoBr* + Br*", "values": "as above"}, {"step": "MoBr* → Mo* + Br*", "values": "as above"}, {"step": "Mo* → Mo(s)", "values": "as above"}]}, "by_thermodynamics": {"about": "Each reactant's most favourable overall reaction by itself or with the film, whatever its rate, among the calculated solids and this network's gases, by rev-vdW-DF2's free energy at 300 °C.", "MoBr4": {"reaction": "Mo(s) + MoBr4(g) → 2 MoBr2(s)", "electronic energy, and free energy at 200, 300 and 400 °C with each gas at 1 bar, in eV": {"rev-vdW-DF2": [-2.62, -1.41, -1.17, -0.94], "r²SCAN+rVV10": [-2.61, -1.39, -1.16, -0.92], "optB88-vdW": [-2.76, -1.55, -1.31, -1.08], "RPBE": [-1.09, 0.12, 0.36, 0.59]}, "agreement": "The functionals disagree on the sign at 300 °C, where they differ by up to 1.67 eV, or 167% of its mean size."}, "NH3": {"reaction": "2 Mo(s) + NH3(g) → Mo2N(s) + 3/2 H2(g)", "electronic energy, and free energy at 200, 300 and 400 °C with each gas at 1 bar, in eV": {"rev-vdW-DF2": [-0.29, -0.78, -0.82, -0.86], "r²SCAN+rVV10": [-0.12, -0.61, -0.64, -0.69], "optB88-vdW": [-0.35, -0.84, -0.88, -0.92], "RPBE": [0.37, -0.12, -0.16, -0.2]}, "agreement": "The functionals agree on the sign at 300 °C, where they differ by up to 0.72 eV, or 115% of its mean size."}, "H2": "none"}, "decomposition_in_the_gas": {"method": "Single points in Gaussian bases in our DFT code, on PBE0-D3(BJ) structures, for the single steps that a search with the learned potential OrbMol-v2 found likeliest. Saddles have transition-state theory's rates, and bonds that break without one a ceiling, from rejoining at every collision. The rates are for 10 Pa of the vapour in 100 Pa of N2, and are forward ones alone, so less is lost where the products rejoin. Surfaces, chains and routes of several steps aren't counted, and can be far faster. Against 5 measured rates of silanes' and aluminium alkyls' eliminations at high pressure, the rates were off by a mean factor of 18.1 in ωB97M-V, 19.8 in PBE0-D3(BJ) and 86.0 in r²SCAN-D4. As free-energy barriers, in ωB97M-V, 8 differences between them of over 0.2 eV (0.68 on average) were 29% off, and 100% had the right sign. So ωB97M-V missed our pass mark (tenfold, with differences under 50% off and 85% right in sign). No transition metal's rate was checked, nor the slowing at low pressure. These rates aren't in the simulation.", "MoBr4": {"fastest_at_400_°C": "MoBr4 → MoBr3 + Br", "log10 of a ceiling on the calculated channels' forward rate per second at 200, 300 and 400 °C": {"ωB97M-V": [-12.1, -7.7, -4.7], "PBE0-D3(BJ)": [-14.4, -9.6, -6.3], "r²SCAN-D4": [-16.7, -11.4, -7.8], "ωB97M(2)": [-14.8, -9.8, -6.5], "CCSD(T)": [-13.7, -9.0, -5.8]}}, "NH3": {"fastest_at_400_°C": "NH3 → NH2 + H", "log10 of a ceiling on the calculated channels' forward rate per second at 200, 300 and 400 °C": {"ωB97M-V": [-38.2, -29.6, -23.6], "PBE0-D3(BJ)": [-36.8, -28.6, -22.7], "r²SCAN-D4": [-36.3, -28.1, -22.3], "ωB97M(2)": [-38.4, -29.8, -23.8], "CCSD(T)": [-37.9, -29.4, -23.5]}}, "H2": {"fastest_at_400_°C": "H2 → 2 H", "log10 of a ceiling on the calculated channels' forward rate per second at 200, 300 and 400 °C": {"ωB97M-V": [-39.8, -31.6, -25.8], "PBE0-D3(BJ)": [-38.0, -30.1, -24.5], "r²SCAN-D4": [-39.4, -31.3, -25.6], "ωB97M(2)": [-39.8, -31.6, -25.8], "CCSD(T)": [-40.2, -31.9, -26.1]}}}}, "simulated_growth": {"about": "Simulated every 25 °C. Growth is the metal's atoms a nm² in the last cycle, and counts from 0.15. It's unlimited, as in chemical vapour deposition, if it's over 30 or if a dose of the precursor by itself still deposits over a quarter as much after 200 to 1,900 s of it, on the shared steps, which lack any traps or routes that this cycle's add. That deposit may then still be changing, by tenfold or more. What one reactant deposits otherwise is named at about that share, and etching is a net loss of the metal. Such rates assume an endless supply of gas. Self-limited growth needn't be saturated, since the cycle may clear the residues that stop a reactant by itself. A window is where growth is self-limited, the metal's share of the deposit is within 9 at.% of the film's, the precursor doesn't go on depositing with its residues, and no foreign solid is named. One is named only if it's favoured at the end of every dose (in unlimited growth, of the precursor's), among the elements and the incomplete set of compounds, nearly all binary, that were calculated. The face also has to hold over one atom a nm² of each of its foreign elements, even if only in whole ligands, so a solid may be favoured within a window too. Of several, the one that gains most for each of its atoms is named, though another may be more stable. All four functionals put every checked deposition from a halide, a carbonyl or RuO4 too far uphill, by about half of its enthalpy's mean size, so a lack of growth, or etching, may be false even where they agree.", "doubt": "Up to 400 °C the film is etched as MoBr3 in only some functionals (375 to 400 °C in RPBE), so that may be their error. At 375 °C that gas's vapour pressure is about 1e-4 Pa in rev-vdW-DF2, 1e-6 Pa in r²SCAN+rVV10, 1e-5 Pa in optB88-vdW and 1e7 Pa in RPBE.", "rev-vdW-DF2": {"outcomes": {"50 °C": "no growth of Mo, with solid MoBr2 favoured", "75 to 400 °C": "no growth of Mo, with solid MoN favoured", "425 °C": "no growth of Mo, with solid Mo2N favoured", "450 to 650 °C": "unlimited growth"}, "°C": [100, 150, 200, 250, 300, 350, 400], "Mo in a cycle": [0, 0, 0, 0, 0, 0.022, 0.055], "Mo from the precursor alone": [0, 0, 0, 0, 0, 0.02, 0.054], "at_400_°C_where_the_cycles_give_no_growth": {"left_on_each_nm2": {"N*": 8.2, "Br*": 7.1}, "most_limiting_step": "2 Br* → Br2(g), in the dose and purge of MoBr4. Its barrier on the bare face is 5.62 eV. Made ten times faster both ways, it raises the growth a few cycles later from 0.055 to 0.2, the most of 12 tried that pile up no residue. Over the last 20 of 200 more cycles the mean growth is 0.2 with that haste, and 0.055 without."}}, "r²SCAN+rVV10": {"outcomes": {"50 to 75 °C": "no growth of Mo, with solid MoBr2 favoured", "100 to 450 °C": "no growth of Mo, with solid MoN favoured", "475 to 525 °C": "no growth of Mo", "550 to 650 °C": "unlimited growth"}, "°C": [100, 150, 200, 250, 300, 350, 400], "Mo in a cycle": [0, 0, 0, 0, 0, 0, 0], "Mo from the precursor alone": [0, 0, 0, 0, 0, 0, 0], "at_400_°C_where_the_cycles_give_no_growth": {"left_on_each_nm2": {"N*": 10, "Br*": 7.2}, "most_limiting_step": "Br* + H* → HBr*, in the dose and purge of H2. Its barrier on the bare face is 2.86 eV. Made ten times faster both ways, it raises the growth a few cycles later from 0.0043 to 0.0073, the most of 18 tried that pile up no residue. Over the last 20 of 200 more cycles the mean growth is 0.0073 with that haste, and 0.0043 without."}}, "optB88-vdW": {"outcomes": {"50 °C": "no growth of Mo, with solid MoBr2 favoured", "75 to 375 °C": "no growth of Mo, with solid MoN favoured", "400 to 425 °C": "no growth of Mo, with solid Mo2N favoured", "450 °C": "no growth of Mo", "475 °C": "unlimited growth, with solid MoBr2 favoured", "500 to 650 °C": "unlimited growth"}, "°C": [100, 150, 200, 250, 300, 350, 400], "Mo in a cycle": [0, 0, 0, 0, 0, 0.01, 0.024], "Mo from the precursor alone": [0, 0, 0, 0, 0, 0.0088, 0.022], "at_400_°C_where_the_cycles_give_no_growth": {"left_on_each_nm2": {"N*": 8.1, "Br*": 7.1}, "most_limiting_step": "2 Br* → Br2(g), in the dose and purge of MoBr4. Its barrier on the bare face is 5.60 eV. Made ten times faster both ways, it raises the growth a few cycles later from 0.024 to 0.097, the most of 15 tried that pile up no residue. Over the last 20 of 200 more cycles the mean growth is 0.097 with that haste, and 0.024 without."}}, "RPBE": {"outcomes": {"50 to 350 °C": "no growth of Mo", "375 to 650 °C": "etching"}, "°C": [100, 150, 200, 250, 300, 350, 400], "Mo in a cycle": [0, 0, 0, 0, 0, -0.09, -0.92], "Mo from the precursor alone": [0, 0, 0, 0, 0, -0.1, -1.0], "at_350_°C_where_the_cycles_give_no_growth": {"left_on_each_nm2": {"N*": 8.0, "Br*": 7.1}}}, "rev-vdW-DF2, if every adsorbate crowds every other": {"50 to 125 °C": "no growth of Mo, with solid MoBr2 favoured", "150 to 300 °C": "no growth of Mo", "325 to 400 °C": "no growth of Mo, with solid MoN favoured", "425 °C": "no growth of Mo, with solid Mo2N favoured", "450 to 500 °C": "unlimited growth, with solid MoN favoured", "525 to 650 °C": "unlimited growth"}, "rev-vdW-DF2, if a metal atom can join or leave the film with one halogen, as at a kink": {"50 °C": "no growth of Mo, with solid MoBr2 favoured", "75 to 400 °C": "no growth of Mo, with solid MoN favoured", "425 °C": "no growth of Mo, with solid Mo2N favoured", "450 to 650 °C": "unlimited growth"}}, "one_simulated_cycle": {"about": "Cycle 3 of rev-vdW-DF2's simulation at 400 °C, on each nm². Only the largest amounts are given.", "doses": [{"dose": "MoBr4", "gases_given_off_less_taken_up": {"Br2(g)": 0.099, "MoBr4(g)": -0.057, "N2(g)": 0.041}, "left_after_its_purge": {"N*": 8.1, "Br*": 7.2}}, {"dose": "NH3", "gases_given_off_less_taken_up": {"H2(g)": 2.7, "NH3(g)": -1.8, "N2(g)": 0.61}, "left_after_its_purge": {"N*": 8.7, "Br*": 7.2}}, {"dose": "H2", "gases_given_off_less_taken_up": {"N2(g)": 0.25, "HBr(g)": 0.022, "H2(g)": -0.011}, "left_after_its_purge": {"N*": 8.2, "Br*": 7.1}}]}, "simulated_window_up_to_400_°C": {"rev-vdW-DF2": "none", "r²SCAN+rVV10": "none", "optB88-vdW": "none", "RPBE": "none", "agreement": "No functional has one.", "rev-vdW-DF2, if every adsorbate crowds every other": "none", "rev-vdW-DF2, if the steps whose tops weren't found have no barrier": "none", "rev-vdW-DF2, if a metal atom can join or leave the film with one halogen, as at a kink": "none"}}